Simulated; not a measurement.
{"formula": "Mg(OH)F", "space_group": "Pnma", "property": "Bader charges", "method": {"name": "r²SCAN, with Bader's analysis of the density", "program": "our DFT code", "known_error": "In our tests on over 100 crystals, our DFT code's and VASP's mean charges of an element differed by 0.01 e in the median, and by about 0.3 e at most, in perchlorates, where our DFT code's match a calculation with all the electrons."}, "notes": ["A Bader charge is not an oxidation state: in a salt it's usually smaller, and in an alloy it also counts how the atoms share the space.", "Our own script averages the atoms' charges, and gives any maximum of the density on a bond between two like atoms of a non-metal or metalloid to those atoms.", "The remaining notes are on the crystal's structure and ground state.", "The gap in r²SCAN is typically 20 to 30% too narrow, by our tests."], "values": {"mean_charges_e": {"Mg": 1.78, "O": -1.46, "H": 0.59, "F": -0.91}, "mean_basin_volumes_Å3": {"Mg": 4.6, "O": 15.1, "H": 2.0, "F": 14.3}}, "structure": {"cell": {"a": 10.104, "b": 3.083, "c": 4.614}, "sites": [["Mg", "4c", 0.1321, 0.25, 0.0072], ["O", "4c", 0.4528, 0.25, 0.2823], ["H", "4c", 0.4349, 0.25, 0.0777], ["F", "4c", 0.2923, 0.25, 0.7474]], "relaxed_in": "r²SCAN", "starting_structure": "a measured one from the Crystallography Open Database"}, "ground_state": {"method": "r²SCAN", "program": "our DFT code", "energy_above_hull_meV_per_atom": 0, "magnetic_order": "none"}, "run_times": {"this_property": ["Our DFT code, r²SCAN single point with Bader charges (16 atoms, 270 k-points): 10 s on 4 vCPUs (AMD EPYC)."]}}